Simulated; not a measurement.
{"formula": "LiCe3S4", "space_group": "Pm-3m", "property": "Bader charges", "method": {"name": "r²SCAN, with Bader's analysis of the density", "program": "our DFT code", "known_error": "In our tests on over 100 crystals, our DFT code's and VASP's mean charges of an element differed by 0.01 e in the median, and by about 0.3 e at most, in perchlorates, where our DFT code's match a calculation with all the electrons."}, "notes": ["Sites are numbered by element in the order of the structure's list, and are given only where an element's atoms differ by 0.05 e or more.", "A Bader charge is not an oxidation state: in a salt it's usually smaller, and in an alloy it also counts how the atoms share the space.", "Our own script averages the atoms' charges, and gives any maximum of the density on a bond between two like atoms of a non-metal or metalloid to those atoms.", "Electrons between the atoms, as in an electride, count as an atom's unless the density has a maximum there.", "The remaining notes are on the crystal's structure and ground state.", "r²SCAN leaves the 4f electron of trivalent Ce at the Fermi level, which can make an insulator a metal. A partly filled 4f shell has several states in r²SCAN, and a calculation can end in one that is up to 0.1 eV per atom above the lowest.", "r²SCAN can give a metal moments that are too large, or that the real one lacks, and can choose the wrong order."], "caution": "The crystal's structure or ground state is in some doubt; see the notes after the results.", "structure": {"cell": {"a": 5.749}, "sites": [["Li", "1a", 0, 0, 0], ["Ce", "3c", 0, 0.5, 0.5], ["S", "1b", 0.5, 0.5, 0.5], ["S", "3d", 0.5, 0, 0]], "relaxed_in": "r²SCAN", "starting_structure": "a calculated one from the Alexandria database"}, "values": {"mean_charges_e": {"Li": 0.92, "Ce": 1.67, "S": -1.48}, "charges_of_unlike_sites_e": {"S1": -1.54, "S2": -1.46}, "mean_basin_volumes_Å3": {"Li": 4.3, "Ce": 21.0, "S": 30.7}}, "ground_state": {"method": "r²SCAN", "program": "our DFT code", "energy_above_hull_meV_per_atom": 17, "magnetic_order": "antiferromagnetic", "kind_of_order_is_decided_in_this_method": false}, "notes_on_the_results": {"notes": ["The remaining notes are on the crystal's structure and ground state.", "The magnetic order is undecided, since the states that were compared may fill their orbitals differently.", "Relaxing the crystal in its magnetic order failed or led to another order, so its structure is not its own minimum.", "An earlier run with moments ended about 11 meV per atom below the ground state that is given, in a state of the electrons that the final runs didn't find again. So the crystal's energy is probably too high by about that, and the differences between its magnetic orders are in doubt."]}, "run_times": {"this_property": ["Our DFT code, r²SCAN single point with Bader charges (16 atoms, 216 k-points, spin-polarised): 93 s on 16 vCPUs (Intel Xeon)."]}}